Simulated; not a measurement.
{"property": "binding of a point defect to a dislocation", "host": "AlAs", "host_structure": "zinc-blende", "dislocation": "90° Shockley partial", "burgers_vector": "1/6⟨112⟩, 2.32 Å long", "line": "⟨110⟩", "glide_plane": "{111}", "core": "Al core", "form": "glide set, with the double-period reconstruction", "defect": "In in place of As", "series": ["Substitutes for As, and its vacancy, at the 90° Shockley partial (Al core; double period) in AlAs, by defect", "In in place of As at the dislocations of AlAs, by dislocation"], "definition": "The defect's energy in the perfect crystal less that at its best place found at the core, each over the same cell without it, so that a positive value means attraction. The defect is defined by the atoms added and removed, and may take any shape. The main value has the Fermi level at the middle of each method's own gap, and on each side the charge that HSE06 makes stable there, among those found. The cores' own bands keep their filling.", "cell": "A periodic cell of 576 atoms, 16.1 Å long along the line, has two straight dislocations of opposite sign, joined by a ribbon of intrinsic stacking fault. Each lies 20 Å from the nearest other, and the cell was strained to cancel its mean stress, except along the line. The two cores are chemically unlike, and can carry opposite charges, which shifts each one's electrostatic potential. One dislocation takes the defect.", "method": "Plane-wave PAW DFT in our DFT code, at 0 K, with no vibrations or spin–orbit coupling. Every run has a cutoff of 330 eV (the middle of its fade, and below the program's default for many elements), with our DFT code's larger frozen core for As, and Gaussian smearing of 0.01 eV. r²SCAN relaxed the structures, at its own lattice. The values in HSE06 and a dielectric-dependent r²SCAN hybrid (12.1% exact exchange, which is 1/ε∞ in r²SCAN) are single points on those. Each supercell's energy follows our DFT code's search for lower electronic states, magnetic ones included. The reference is a perfect supercell of 576 atoms with the same length along the line. Forces are under 0.02 eV/Å, at the k-point (¼, ¼, ¼). Charged cells have Kumagai and Oba's correction, with r²SCAN's static permittivity (a mean of 10.3), and the two cells are aligned by the potential at the atoms farthest from the cores. A charge counts only where our own test finds its carriers bound to the defect, and not spread through the cell or along a core. A carrier that only a hybrid's own relaxation would trap is missed.", "search": "At the core the learned potential PET-MAD made 64 relaxations, from unlike sites and from random leaps. At each charge of the main search another learned potential relaxed 44 starts. DFT relaxed 31 structures: the lowest of those and some sites picked for their strain or bonding, and at other charges its own lowest and some with a bond opened. The perfect crystal was searched likewise, with 16 in DFT.", "known_errors": "This kind of calculation missed its small check against measurements. In Si, r²SCAN binds neutral O 44% and neutral B 90% more strongly than measured, and neutral Au 53% more weakly, though measurements average over sites. A weaker check of sites, mostly against images of nitride alloys, passed with 9 of 10: in eight cases in GaN, AlN and diamond (four from one experiment) r²SCAN puts the solute on the observed side of the core, as its size alone would, and in GaN it picks the dislocation that gathers more Al, but not the one that gathers more Mg. Binding energies in other hosts, and the charge levels, are unchecked. In 15 repeats, a cell with 1.8 times the atoms changed r²SCAN's binding by 0.025 eV (3%) on average, and by up to 0.08 eV (20%) for a charged dopant in GaAs. In 5, a longer line changed it by 0.016 eV (1%) on average. In 29 random cases, two searches from different seeds, one twice as wide and neither with exchanges of atoms, gave main values within 0.05 eV in 25. For a vacancy and an interstitial in SiC they differed by 0.6 and 0.7 eV (19 and 66%). In 6 cases the energy at some charge differed by over 0.1 eV, so the other charges and the levels are less sure. On 67 bindings in 14 semiconductors, r²SCAN in VASP differed by 0.024 eV (2%) on average, and at most by 0.18 eV (43%), for Cu in InP. That leaves out five in which VASP ended in another spin state, and those in which it gave no value. In 58 tests of r²SCAN, PBEsol and RPBE on small cells, these settings gave forces within 0.5% of those at 600 eV with the default cores.", "doubts": ["A charged defect's binding here includes the electrostatic potential of a charged line, which depends on the distance to the other core, and in a real crystal on its screening."], "charge": {"at_the_core": 1, "in_the_perfect_crystal": 0}, "binding_energy_eV": {"r²SCAN": 1.93, "HSE06": 2.04, "dielectric-dependent r²SCAN hybrid": 1.98}, "agreement": "All find attraction. They span 0.11 eV, or 6% of their mean size.", "by_charge": {"+3": {"r²SCAN at the core": "5 Al at 2.60–2.90 Å, 1.0 μB, but not stable while the clean core is neutral, so the core itself may hold these carriers", "r²SCAN in the perfect crystal": "4 Al at 2.74–3.12 Å, 1.0 μB, and metastable, as freeing carriers to a band gains 0.21 eV"}, "+2": {"r²SCAN at the core": "5 Al at 2.57–2.83 Å, 0.0 μB, but not stable while the clean core is neutral, so the core itself may hold these carriers", "r²SCAN in the perfect crystal": "4 Al at 2.60–3.08 Å, 0.0 μB, and metastable, as freeing carriers to a band gains 0.16 eV"}, "+1": {"r²SCAN at the core": "5 Al at 2.60–2.97 Å, 1.0 μB", "r²SCAN in the perfect crystal": "4 Al at 2.73 Å, 3.0 μB", "binding_eV": {"r²SCAN": 2.1, "HSE06": 2.16}}, "0": {"r²SCAN at the core": "5 Al at 2.56–2.92 Å, 0.0 μB", "r²SCAN in the perfect crystal": "4 Al at 2.59–2.71 Å, 2.0 μB", "binding_eV": {"r²SCAN": 1.9, "HSE06": 1.98}}, "−1": {"r²SCAN at the core": "not calculated", "r²SCAN in the perfect crystal": "4 Al at 2.54–2.67 Å, 1.0 μB"}, "−2": {"r²SCAN at the core": "changes the other dislocation's bonds, probably by passing carriers to it", "r²SCAN in the perfect crystal": "4 Al at 2.51 Å, 0.0 μB"}}, "charge_levels": {"about": "Transitions between the charges that count, in eV above the perfect crystal's valence edge, so with no shallow, hydrogen-like ones. HSE06 has only the charges that r²SCAN makes stable, or nearly so, in or near its gap, at the core or in the crystal. The core's are given only within the window in which the clean core stays neutral, as judged by the clean array's bands and by opening a bond to trap two carriers. Here it's narrowed by a deeper trap, which separate runs found by relaxing a guest's charged form without the guest.", "r²SCAN": {"crystal's_gap": 1.81, "in_the_perfect_crystal": {"+1/0": 0.74, "0/−1": 1.14, "−1/−2": 1.57}, "window": [0.81, 1.29], "at_the_core": {"+1/0": 0.94}, "binding_eV_with_the_Fermi_level_at_the_window's_ends": [2.03, 1.75]}, "HSE06": {"crystal's_gap": 2.09, "in_the_perfect_crystal": {"+3/+2": 0.07, "+2/+1": 0.1, "+1/0": 0.93, "0/−1": 1.32, "−1/−2": 1.75}, "window": [0.97, 1.68], "at_the_core": {"+1/0": 1.1}, "binding_eV_with_the_Fermi_level_at_the_window's_ends": [2.12, 1.62]}}, "by_place": {"about": "r²SCAN's binding at each unlike place that it relaxed, with the charge 0 there and in the perfect crystal.", "columns": ["x from the core's middle (Å)", "y", "the clean site's volume (% over the crystal's)", "nearest atoms", "binding (eV)"], "rows": [[-0.2, -0.4, 2.1, "5 Al at 2.56–2.92 Å, with 0 μB, for 2 in the crystal", 1.9], [-0.1, -0.3, 1.4, "5 Al at 2.57–2.90 Å, with 0 μB, for 2 in the crystal", 1.83], [1.3, -3.1, 4.6, "4 Al + 1 As at 2.61–3.06 Å, with 0 μB, for 2 in the crystal", 1.18], [-2.2, -3.5, 8.1, "4 Al at 2.62–2.84 Å, with 0 μB, for 2 in the crystal", 0.76], [3.3, 3.2, -3.3, "4 Al at 2.52–2.77 Å, with 0 μB, for 2 in the crystal", 0.04], [-10.6, -10.3, 0.1, "4 Al at 2.58–2.70 Å", 0.02, "between the dislocations"]]}, "structures_in_r²SCAN": {"about": "Of the main states. Atoms are given in Å from the guest, with z along the line, and at the core y normal to {111}. The crystal's nearest neighbours are 2.46 Å apart. A Löwdin charge depends on its basis, and suits only a comparison of the two places.", "clean_core": {"period_ang": 8.03, "in_8.03_ang_of_line": {"rings_of_3_4_5_or_7_atoms": {"5": 4, "7": 8}, "atoms_without_their_four_usual_neighbours": {"Al bonded to 1 Al and 3 As": 4}}, "shortest_and_longest_bonds_ang": {"Al–As": [2.4, 2.6], "Al–Al": [2.57, 2.58]}, "least_and_greatest_bond_angle_deg": [92, 136]}, "at_the_core": {"ang_from_the_core's_middle": 0.3, "side": "level with its middle", "clean_site's_Voronoi_volume_percent_over_the_crystal's": 2.1, "clean_site's_neighbours": {"Al": 4}, "electron's_potential_energy_at_the_clean_site_over_the_far_atoms'_eV": 0.51, "nearest_atoms": "5 Al at 2.60–2.97 Å", "ang_off_its_site": 0.81, "host_atoms_that_moved_over_0.3_bonds": 1, "Lowdin_charge_e": -0.29, "moment_added_to_the_cell_muB": 1.0, "guest's_Hirshfeld_moment_muB": 0.24, "charge_correction_eV": 0.07, "atoms": ["In 0.00 0.00 0.00", "Al -0.06 0.95 2.42", "Al -0.65 0.86 -2.46", "Al 0.03 -2.70 0.40", "Al 2.76 0.76 0.54", "Al -2.79 0.79 0.64", "As -0.05 3.15 -1.56", "As 1.32 -3.43 -1.58", "As 0.86 -0.19 -3.98", "As -2.38 -3.36 0.53", "As -0.09 3.35 2.55", "Al -1.14 4.06 0.45", "As 4.01 -0.15 -1.42", "As -4.06 -0.11 -1.30", "As 1.30 -3.41 2.43"]}, "in_the_perfect_crystal": {"nearest_atoms": "4 Al at 2.59–2.71 Å", "ang_off_its_site": 0.1, "host_atoms_that_moved_over_0.3_bonds": 0, "Lowdin_charge_e": -0.22, "moment_added_to_the_cell_muB": 2.0, "guest's_Hirshfeld_moment_muB": 0.61, "relaxation_volume_from_the_cell's_pressure_ang3": 14.8, "atoms": ["In 0.00 0.00 0.00", "Al 0.12 -2.58 -0.15", "Al -1.21 1.04 2.04", "Al -1.22 0.97 -2.21", "Al 2.54 0.93 -0.08", "As 0.02 0.08 3.96", "As -2.27 -3.25 -0.07", "As 1.21 -3.27 1.95", "As -3.48 0.08 1.97", "As 3.54 0.04 1.97", "As -3.48 0.05 -2.07", "As 0.05 0.05 -4.10", "As 2.36 3.37 -0.06", "As 3.55 0.04 -2.11", "As -1.14 3.40 -2.08", "As 1.25 -3.33 -2.16", "As -1.16 3.47 2.00"]}}, "run_times": ["r²SCAN relaxation of the host alone in the dipole's cell, with a search for lower electronic states, in our DFT code (576 atoms): 30 s on one H100.", "a search of a defect's sites and shapes, with the learned potential PET-MAD, 2 runs (576 atoms): 152 to 217 s each on 16 vCPUs (Intel Xeon).", "r²SCAN relaxation of the defect in the dipole's cell, with a search for lower electronic states, in our DFT code, 31 runs (576 atoms): 32 to 268 s each on one H100.", "relaxations with a learned potential, and not DFT, 11 runs (576 atoms): 5 to 12 s each on one shared H100.", "r²SCAN relaxation of the host after the guest has left, in the dipole's cell, with a search for lower electronic states, in our DFT code, 6 runs (576 atoms): 40 to 54 s each on one H100.", "HSE06 single point of the defect in the dipole's cell, with a search for lower electronic states, in our DFT code, 4 runs (576 atoms): 51 to 54 s each on one H100.", "HSE06 single point of the host alone in the dipole's cell, with a search for lower electronic states, in our DFT code (576 atoms): 49 s on one H100.", "r²SCAN relaxation of carriers that the clean core traps, in the dipole's cell, with a search for lower electronic states, in our DFT code, 2 runs (576 atoms): 29 to 52 s each on one H100.", "HSE06 single point of carriers that the clean core traps, in the dipole's cell, with a search for lower electronic states, in our DFT code (576 atoms): 49 s on one H100.", "dielectric-dependent r²SCAN hybrid single point of the defect in the dipole's cell, with a search for lower electronic states, in our DFT code (576 atoms): 73 s on one H100.", "dielectric-dependent r²SCAN hybrid single point of the host alone in the dipole's cell, with a search for lower electronic states, in our DFT code (576 atoms): 77 s on one H100.", "r²SCAN relaxation of the host alone in the perfect supercell, with a search for lower electronic states, in our DFT code (576 atoms): 24 s on one H100.", "r²SCAN relaxation of the defect in the perfect supercell, with a search for lower electronic states, in our DFT code, 16 runs (576 atoms): 30 to 410 s each on one H100.", "HSE06 single point of the defect in the perfect supercell, with a search for lower electronic states, in our DFT code, 6 runs (576 atoms): 50 to 247 s each on one H100.", "HSE06 single point of the host alone in the perfect supercell, with a search for lower electronic states, in our DFT code (576 atoms): 50 s on one H100.", "dielectric-dependent r²SCAN hybrid single point of the defect in the perfect supercell, with a search for lower electronic states, in our DFT code (576 atoms): 116 s on one H100.", "dielectric-dependent r²SCAN hybrid single point of the host alone in the perfect supercell, with a search for lower electronic states, in our DFT code (576 atoms): 72 s on one H100."]}